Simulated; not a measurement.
{"formula": "Sr8Ge3N4", "space_group": "Cc", "property": "electric field gradients and quadrupole couplings", "method": {"name": "r²SCAN+rVV10", "program": "dft", "known_error": "In our tests on 74 crystals, 83 quadrupole couplings of various elements lay typically 10% from the measured ones, and within 25% four times in five, though small ones can be far off."}, "notes": ["The gradients are for atoms at rest. Vzz is the tensor's principal value of largest size. A coupling is the size of eQVzz/h, for the isotope's tabulated quadrupole moment Q (Stone, IAEA, INDC(NDS)-0833, 2021). A site's number counts its element's sites in the structure's order."], "caution": "Some of these results are doubtful; see the notes after them.", "structure": {"cell": {"a": 10.058, "b": 17.043, "c": 9.993, "beta": 117.89}, "sites": [["Sr", "4a", 0, 0.0215, 0], ["Sr", "4a", 0.0179, 0.2056, 0.5859], ["Sr", "4a", 0.0637, 0.3927, 0.405], ["Sr", "4a", 0.0781, 0.2393, 0.9593], ["Sr", "4a", 0.2352, 0.43, 0.1575], ["Sr", "4a", 0.2976, 0.1179, 0.4703], ["Sr", "4a", 0.3859, 0.0859, 0.1735], ["Sr", "4a", 0.3938, 0.2964, 0.6782], ["Ge", "4a", 0.2191, 0.0633, 0.8121], ["Ge", "4a", 0.2183, 0.279, 0.3119], ["Ge", "4a", 0.2295, 0.3996, 0.825], ["N", "4a", 0.0483, 0.33, 0.1527], ["N", "4a", 0.1422, 0.2405, 0.4422], ["N", "4a", 0.2972, 0.2012, 0.2401], ["N", "4a", 0.3588, 0.3578, 0.4214]], "relaxed_in": "r²SCAN+rVV10", "starting_structure": "a calculated one from the Open Quantum Materials Database"}, "values": {"sites": {"Sr1": {"Vzz_1e21_V_per_m2": -11.4, "asymmetry": 0.21, "isotope": "87Sr", "quadrupole_coupling_size_MHz": 84.4, "highest_NQR_line_MHz": 14.0}, "Sr2": {"Vzz_1e21_V_per_m2": -6.8, "asymmetry": 0.4, "isotope": "87Sr", "quadrupole_coupling_size_MHz": 50.1, "highest_NQR_line_MHz": 8.25}, "Sr3": {"Vzz_1e21_V_per_m2": -6.83, "asymmetry": 0.59, "isotope": "87Sr", "quadrupole_coupling_size_MHz": 50.4, "highest_NQR_line_MHz": 8.15}, "Sr4": {"Vzz_1e21_V_per_m2": 3.69, "asymmetry": 0.93, "isotope": "87Sr", "quadrupole_coupling_size_MHz": 27.2, "highest_NQR_line_MHz": 4.19}, "Sr5": {"Vzz_1e21_V_per_m2": 7.62, "asymmetry": 0.84, "isotope": "87Sr", "quadrupole_coupling_size_MHz": 56.2, "highest_NQR_line_MHz": 8.81}, "Sr6": {"Vzz_1e21_V_per_m2": 5.57, "asymmetry": 0.87, "isotope": "87Sr", "quadrupole_coupling_size_MHz": 41.1, "highest_NQR_line_MHz": 6.41}, "Sr7": {"Vzz_1e21_V_per_m2": 6.8, "asymmetry": 0.88, "isotope": "87Sr", "quadrupole_coupling_size_MHz": 50.1, "highest_NQR_line_MHz": 7.8}, "Sr8": {"Vzz_1e21_V_per_m2": 10.1, "asymmetry": 0.6, "isotope": "87Sr", "quadrupole_coupling_size_MHz": 74.5, "highest_NQR_line_MHz": 12.0}, "Ge1": {"Vzz_1e21_V_per_m2": -5.61, "asymmetry": 0.26, "isotope": "73Ge", "quadrupole_coupling_size_MHz": 26.6, "highest_NQR_line_MHz": 4.41}, "Ge2": {"Vzz_1e21_V_per_m2": -3.92, "asymmetry": 0.5, "isotope": "73Ge", "quadrupole_coupling_size_MHz": 18.6, "highest_NQR_line_MHz": 3.04}, "Ge3": {"Vzz_1e21_V_per_m2": -3.43, "asymmetry": 0.57, "isotope": "73Ge", "quadrupole_coupling_size_MHz": 16.3, "highest_NQR_line_MHz": 2.64}, "N1": {"Vzz_1e21_V_per_m2": 3.82, "asymmetry": 0.11, "Vzz_axis": "towards a neighbouring Ge", "isotope": "14N", "quadrupole_coupling_size_MHz": 1.89, "highest_NQR_line_MHz": 1.47}, "N2": {"Vzz_1e21_V_per_m2": 3.18, "asymmetry": 0.1, "Vzz_axis": "towards a neighbouring Ge", "isotope": "14N", "quadrupole_coupling_size_MHz": 1.57, "highest_NQR_line_MHz": 1.22}, "N3": {"Vzz_1e21_V_per_m2": -2.38, "asymmetry": 0.76, "Vzz_axis": "at 86° to its shortest bond (to Ge)", "isotope": "14N", "quadrupole_coupling_size_MHz": 1.18, "highest_NQR_line_MHz": 1.11}, "N4": {"Vzz_1e21_V_per_m2": 2.75, "asymmetry": 0.65, "Vzz_axis": "towards a neighbouring Ge", "isotope": "14N", "quadrupole_coupling_size_MHz": 1.36, "highest_NQR_line_MHz": 1.24}}}, "ground_state": {"method": "r²SCAN+rVV10", "program": "dft", "energy_above_hull_meV_per_atom": 0, "magnetic_order": "none"}, "notes_on_the_results": {"notes": ["By Löwdin's projections, N1's p orbital along the axis of Vzz holds 1.31 electrons, and the two across it 1.48 each on average; N2's p orbital along the axis of Vzz holds 1.32 electrons, and the two across it 1.48 each on average; N4's p orbital along the axis of Vzz holds 1.33 electrons, and the two across it 1.47 each on average. These counts move charge from anions to cations, so they compare only between sites with like neighbours, and to about 0.03 electron. In our tests an imbalance of under 0.2 electron followed the gradient poorly.", "Where the asymmetry is near 1, Vzz's sign and axis say little.", "The remaining notes are on the crystal's structure and ground state.", "At its size, the gap in r²SCAN+rVV10 is typically 20 to 40% too narrow, by our tests, and can be under half the real one."]}, "run_times": {"this_property": ["r²SCAN+rVV10 single point with electric field gradients (30 atoms, 63 k-points): 68 s on 16 vCPUs (Intel Xeon).", "r²SCAN+rVV10 single point (30 atoms, 63 k-points): 39 s on 16 vCPUs (AMD EPYC).", "Together these used 29 vCPU-minutes."]}}